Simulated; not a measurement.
{"material": "amorphous SiO₂/largely crystalline HfO₂ with an oxide layer of 50% Gd and 50% Ti", "family": "dipole layers between amorphous silica and largely crystalline hafnia", "design": {"dopant": "Gd", "codopant": "Ti", "share": 50}, "added_cations_1e14_per_cm2": {"Gd": 3.63, "Ti": 3.63}, "method": "Learned potentials made this structure. NEP89 quenched the two films, and PET-MAD relaxed them, and then, with every mass set to 25 u, melted the middle of the stack at 5000 K, held it at 3200 K for 4.5 ps, cooled it to 1400 K in 9 ps and then to 100 K, and relaxed it. r²SCAN in VASP at 420 eV (PAW, Γ point, dipole correction) then relaxed it for up to 12 steps, towards 0.12 eV/Å. Atoms tagged 0 stayed where the potentials put them, and those tagged 2 moved as one body. A threshold shift is the vacuum step of a blank, which is the same stack with a layer of HfO₂, less this stack's. The learned potential is poor for open 4f shells, so it melted Y in place of Gd, and only the DFT relaxation tells the two apart. There Gd is trivalent, with its 4f electrons held in the core, so their levels are left out of the gap. Our DFT code has no PAW file of Eu, Gd or Yb with 4f in the core, so VASP calculated these cells. The undoped ones are our DFT code's.", "check_against_measurements": "This method missed its check: for six elements, differences between mean shifts were 0.32 V off, where 0.25 was allowed and predicting no change gives 0.44. That supports a large change's direction, and not its size. The other quantities are unchecked. Measured with Gd alone, in other stacks: about −0.35 V from a cap of unknown dose, though +0.11 V without the gate's silicon overlayer (Caraveo-Frescas et al., Applied Physics Letters, 2012). Measured with Ti alone, in other stacks: about +0.25 V for 1 nm of its oxide (Maeng et al., Applied Physics Letters 96, 082905, 2010).", "limits": "There is no silicon channel, gate metal or fixed charge, and the layer was put at the interface by hand. The potentials have no explicit long-range electrostatics. PET-MAD's energies favour large dipoles more than r²SCAN's do, so it probably exaggerates differences between layers. The slab's free faces can set its gap. The melt's height is fixed by an assumed volume for each oxide, which the added thickness mostly repeats.", "note": "This is one small glass. Its step scatters from glass to glass by 0.6 to 1.2 V, depending on the layer, so only the mean of many is a prediction. A state's shares are of its weight inside VASP's PAW spheres, and another division would give other shares.", "zero_of_the_shifts": "The blank only adds HfO₂ to HfO₂, which should shift nothing, yet its vacuum step lies 0.26 ± 0.05 V from that of the stack with no layer, for an unknown cause. So the zero of these shifts is unsure by about that much, and those from the blank were mostly more negative than the measured ones.", "threshold_shift_of_all_cells_V": {"mean": -0.309, "standard_error": 0.072, "cells": 126, "mean_from_the_stack_with_no_layer": -0.04}, "r2SCAN": {"vacuum_step_hafnia_less_silica_eV": -1.961, "slab_gap_eV": 3.292, "highest_filled_state_shares": {"O": 0.93, "Si": 0.01, "Hf": 0.05, "Gd": 0.01, "Ti": 0.01}, "lowest_empty_state_shares": {"O": 0.08, "Si": 0.0, "Hf": 0.07, "Gd": 0.0, "Ti": 0.85}, "threshold_shift_V": 0.671, "largest_force_left_eV_per_angstrom": 0.08, "dopants": {"Gd": {"effective_coordination_number": 4.81, "oxygen_bond_angstrom": 2.242, "share_of_its_oxygens_on_Si": 0.06, "share_of_its_oxygens_on_Hf": 0.94}, "Ti": {"effective_coordination_number": 4.58, "oxygen_bond_angstrom": 1.898, "share_of_its_oxygens_on_Si": 0.29, "share_of_its_oxygens_on_Hf": 0.71}}, "Si_O_Si_bridges": 43, "oxygens_on_one_Si": 10, "O_O_bonds": 0}, "structure_from_the_learned_potentials": {"cell_angstrom": [10.5, 10.5, 29.0], "elements": "O Si O Si O O O Si Si Si Si O O O O O O O Si O O O O O O O O Si Si O O O Si Si Si Si O O O O O Si O Si Si O O Si O O O Si Si Si O O Si O O O O O O O O O O Si Si O O Si O O O Hf Hf O O O O Hf Hf O O Hf O O O Hf Hf O Hf O O O O O O Hf Hf Hf O Hf Hf O O O O O O O O O Hf Hf Hf O O O O Hf Hf O O O Hf O O Hf O Hf Hf O Hf O O O O Hf O O O O O O O O O Gd Ti O O O O Ti O Ti O O Gd O O Gd Ti Gd", "tags": "0001110010001000011100110010001011000011000011100001111111001111101111101221112211222212211111211122221112111111111222212222221111212121221222221111111111111111111111", "positions_angstrom": [[5.39, 8.342, 5.762], [2.246, 3.444, 5.846], [2.34, 6.485, 7.83], [10.252, 8.701, 11.948], [8.945, 5.574, 10.174], [3.656, 8.991, 12.23], [1.194, 2.421, 5.128], [0.856, 8.887, 6.344], [7.849, 4.419, 10.007], [4.861, 2.137, 6.46], [2.404, 6.354, 6.201], [0.125, 1.775, 7.454], [7.779, 0.225, 10.305], [1.341, 10.381, 5.907], [5.27, 7.155, 8.078], [6.27, 3.005, 6.472], [5.158, 4.375, 8.321], [6.236, 2.365, 9.733], [2.661, 1.852, 10.803], [4.108, 2.726, 14.507], [3.773, 2.955, 5.554], [7.704, 4.504, 8.356], [0.414, 7.276, 12.529], [0.53, 5.385, 15.048], [3.962, 6.274, 5.832], [1.108, 8.76, 7.942], [2.407, 8.245, 10.017], [6.443, 4.4, 7.325], [5.823, 9.786, 6.376], [7.312, 9.922, 5.787], [5.329, 0.274, 11.164], [1.628, 7.661, 5.606], [7.232, 5.411, 12.548], [6.588, 1.188, 10.822], [0.986, 2.712, 8.434], [5.941, 8.342, 8.933], [6.418, 5.698, 6.333], [5.719, 9.681, 8.004], [9.147, 9.259, 13.033], [9.663, 8.932, 10.404], [4.353, 1.982, 8.012], [0.433, 1.247, 5.95], [5.031, 0.62, 5.902], [8.786, 10.09, 6.34], [8.298, 2.732, 12.344], [5.344, 8.322, 10.413], [1.083, 9.638, 11.944], [1.553, 7.498, 8.844], [9.752, 8.802, 6.077], [9.444, 0.815, 5.488], [1.853, 4.984, 5.511], [2.728, 3.065, 13.696], [10.472, 5.118, 10.148], [2.48, 9.381, 11.173], [2.946, 0.293, 10.56], [3.767, 2.971, 10.339], [5.179, 9.261, 11.735], [8.578, 3.115, 10.76], [0.121, 3.906, 9.081], [8.699, 10.322, 7.955], [7.557, 8.276, 9.088], [6.664, 4.892, 11.074], [8.098, 4.133, 13.158], [0.645, 6.49, 9.661], [1.435, 1.983, 9.774], [2.088, 3.343, 7.445], [0.418, 4.696, 11.674], [8.499, 9.564, 9.424], [4.846, 2.993, 9.152], [8.193, 6.7, 12.376], [6.906, 1.906, 12.232], [5.295, 6.881, 6.476], [8.822, 6.862, 15.179], [7.81, 0.606, 23.868], [7.482, 9.356, 22.054], [7.133, 5.832, 19.346], [1.94, 5.689, 16.724], [8.943, 8.337, 19.24], [10.251, 0.611, 23.817], [4.953, 9.362, 21.858], [8.965, 4.648, 19.622], [9.072, 5.224, 16.185], [1.12, 4.106, 22.343], [2.559, 4.105, 23.869], [5.0, 7.611, 23.816], [8.956, 5.856, 23.443], [7.526, 2.376, 18.708], [7.81, 4.106, 23.872], [2.233, 2.356, 22.055], [1.9, 2.299, 19.234], [7.488, 7.806, 13.866], [1.263, 0.609, 20.206], [0.499, 2.014, 16.4], [10.46, 6.006, 17.574], [2.56, 0.605, 23.869], [4.462, 10.115, 16.361], [2.58, 7.53, 16.41], [8.919, 0.327, 19.951], [7.482, 2.357, 22.056], [3.704, 5.855, 23.444], [3.705, 9.354, 23.443], [6.37, 4.108, 22.344], [1.712, 2.564, 14.913], [9.121, 2.49, 19.834], [2.765, 9.344, 17.28], [2.232, 9.356, 22.055], [1.01, 3.919, 20.206], [0.64, 9.265, 17.789], [7.167, 4.479, 16.021], [10.39, 2.064, 18.433], [2.236, 5.847, 18.761], [6.27, 4.062, 20.194], [6.166, 0.695, 20.177], [1.818, 3.498, 17.406], [3.59, 2.727, 16.452], [1.119, 0.606, 22.344], [8.956, 2.357, 23.445], [10.251, 4.111, 23.813], [10.205, 2.363, 21.859], [5.368, 5.943, 18.387], [7.811, 7.606, 23.868], [1.12, 7.606, 22.341], [8.955, 9.356, 23.444], [2.56, 7.605, 23.867], [10.204, 9.365, 21.857], [10.204, 5.865, 21.858], [0.089, 9.462, 19.709], [9.443, 3.207, 16.19], [6.483, 7.628, 20.189], [0.316, 5.746, 19.585], [2.232, 5.855, 22.054], [7.317, 9.549, 19.642], [6.37, 7.606, 22.343], [0.905, 7.612, 20.251], [6.369, 0.606, 22.342], [3.704, 4.769, 16.257], [7.483, 5.855, 22.057], [10.251, 7.611, 23.814], [3.807, 2.591, 19.441], [3.705, 2.355, 23.445], [4.955, 2.362, 21.86], [5.0, 4.11, 23.816], [5.001, 0.608, 23.815], [4.954, 5.865, 21.859], [7.063, 0.827, 15.102], [2.303, 1.082, 17.354], [2.424, 2.188, 12.367], [8.106, 9.226, 15.28], [3.534, 8.752, 18.894], [3.927, 6.845, 19.717], [0.898, 5.612, 13.178], [5.301, 2.45, 17.458], [2.489, 4.662, 13.37], [6.231, 9.024, 12.901], [9.236, 1.73, 13.198], [6.193, 9.736, 16.004], [5.985, 7.988, 15.512], [5.63, 2.414, 19.477], [7.914, 6.376, 17.607], [7.073, 9.628, 17.674], [7.318, 2.446, 16.523], [10.016, 0.461, 15.575], [6.257, 5.989, 13.731], [5.594, 5.922, 16.081], [8.775, 0.253, 14.293], [9.117, 8.282, 16.969]]}, "structure_after_r2SCAN": {"cell_angstrom": [10.5, 10.5, 29.0], "elements": "O Si O Si O O O Si Si Si Si O O O O O O O Si O O O O O O O O Si Si O O O Si Si Si Si O O O O O Si O Si Si O O Si O O O Si Si Si O O Si O O O O O O O O O O Si Si O O Si O O O Hf Hf O O O O Hf Hf O O Hf O O O Hf Hf O Hf O O O O O O Hf Hf Hf O Hf Hf O O O O O O O O O Hf Hf Hf O O O O Hf Hf O O O Hf O O Hf O Hf Hf O Hf O O O O Hf O O O O O O O O O Gd Ti O O O O Ti O Ti O O Gd O O Gd Ti Gd", "tags": "0001110010001000011100110010001011000011000011100001111111001111101111101221112211222212211111211122221112111111111222212222221111212121221222221111111111111111111111", "positions_angstrom": [[5.39, 8.342, 5.762], [2.246, 3.444, 5.846], [2.34, 6.485, 7.83], [10.272, 8.788, 11.85], [8.947, 5.655, 10.103], [3.647, 9.075, 12.207], [1.194, 2.421, 5.128], [0.856, 8.887, 6.344], [7.847, 4.503, 9.965], [4.861, 2.137, 6.46], [2.404, 6.354, 6.201], [0.125, 1.775, 7.454], [7.77, 0.214, 10.3], [1.341, 10.381, 5.907], [5.27, 7.155, 8.078], [6.27, 3.005, 6.472], [5.158, 4.375, 8.321], [6.268, 2.395, 9.697], [2.687, 1.856, 10.752], [4.136, 2.916, 14.4], [3.773, 2.955, 5.554], [7.704, 4.504, 8.356], [0.416, 7.366, 12.409], [0.563, 5.558, 14.888], [3.962, 6.274, 5.832], [1.108, 8.76, 7.942], [2.414, 8.247, 10.012], [6.443, 4.4, 7.325], [5.823, 9.786, 6.376], [7.312, 9.922, 5.787], [5.305, 0.388, 11.122], [1.628, 7.661, 5.606], [7.194, 5.554, 12.423], [6.615, 1.23, 10.786], [0.986, 2.712, 8.434], [5.941, 8.342, 8.933], [6.418, 5.698, 6.333], [5.719, 9.681, 8.004], [9.16, 9.381, 12.9], [9.707, 8.963, 10.31], [4.353, 1.982, 8.012], [0.433, 1.247, 5.95], [5.031, 0.62, 5.902], [8.786, 10.09, 6.34], [8.324, 2.87, 12.274], [5.345, 8.39, 10.414], [1.096, 9.731, 11.877], [1.553, 7.498, 8.844], [9.752, 8.802, 6.077], [9.444, 0.815, 5.488], [1.853, 4.984, 5.511], [2.766, 3.189, 13.553], [10.453, 5.13, 10.119], [2.488, 9.423, 11.116], [2.975, 0.304, 10.456], [3.779, 2.991, 10.314], [5.157, 9.378, 11.693], [8.587, 3.211, 10.695], [0.121, 3.906, 9.081], [8.699, 10.322, 7.955], [7.555, 8.267, 9.087], [6.629, 4.981, 10.976], [8.038, 4.272, 13.063], [0.687, 6.476, 9.679], [1.429, 1.991, 9.775], [2.088, 3.343, 7.445], [0.328, 4.706, 11.665], [8.489, 9.568, 9.398], [4.862, 2.996, 9.139], [8.136, 6.851, 12.207], [6.986, 1.955, 12.18], [5.295, 6.881, 6.476], [8.88, 7.065, 14.942], [7.809, 0.998, 23.554], [7.481, 9.748, 21.74], [7.116, 6.199, 19.085], [1.928, 5.973, 16.503], [8.934, 8.76, 18.924], [10.25, 1.003, 23.503], [4.952, 9.755, 21.544], [8.966, 5.008, 19.341], [9.062, 5.487, 16.03], [1.118, 4.498, 22.029], [2.558, 4.497, 23.556], [4.999, 8.003, 23.502], [8.954, 6.249, 23.129], [7.523, 2.749, 18.448], [7.809, 4.498, 23.558], [2.231, 2.748, 21.741], [1.875, 2.686, 19.01], [7.489, 7.961, 13.713], [1.257, 0.974, 19.942], [0.472, 2.258, 16.21], [10.459, 6.391, 17.327], [2.559, 0.998, 23.555], [4.396, 10.388, 15.999], [2.528, 7.818, 16.138], [8.887, 0.713, 19.691], [7.481, 2.75, 21.742], [3.703, 6.248, 23.13], [3.704, 9.747, 23.129], [6.368, 4.5, 22.03], [1.717, 2.757, 14.753], [9.092, 2.859, 19.58], [2.751, 9.655, 16.972], [2.231, 9.748, 21.741], [1.0, 4.314, 19.937], [0.681, 9.625, 17.541], [7.188, 4.74, 15.886], [10.384, 2.378, 18.226], [2.203, 6.172, 18.519], [6.277, 4.429, 19.916], [6.147, 1.067, 19.892], [1.74, 3.792, 17.193], [3.555, 2.979, 16.317], [1.117, 0.999, 22.03], [8.955, 2.749, 23.131], [10.25, 4.504, 23.499], [10.204, 2.756, 21.545], [5.353, 6.265, 18.168], [7.809, 7.998, 23.555], [1.118, 7.999, 22.027], [8.954, 9.748, 23.13], [2.558, 7.997, 23.553], [10.202, 9.758, 21.543], [10.202, 6.257, 21.544], [0.064, 9.865, 19.426], [9.468, 3.495, 15.992], [6.507, 8.017, 19.894], [0.303, 6.133, 19.319], [2.231, 6.247, 21.741], [7.303, 9.937, 19.322], [6.368, 7.999, 22.029], [0.892, 8.009, 19.954], [6.368, 0.998, 22.029], [3.643, 5.012, 16.077], [7.481, 6.248, 21.743], [10.25, 8.004, 23.5], [3.782, 3.005, 19.051], [3.704, 2.748, 23.131], [4.953, 2.754, 21.547], [4.999, 4.503, 23.502], [4.999, 1.0, 23.501], [4.952, 6.257, 21.545], [7.047, 1.023, 14.786], [2.295, 1.383, 17.138], [2.47, 2.192, 12.316], [8.062, 9.422, 15.077], [3.569, 9.112, 18.567], [3.891, 7.207, 19.472], [0.938, 5.711, 13.051], [5.334, 2.699, 17.202], [2.548, 4.773, 13.168], [6.227, 9.227, 12.855], [9.333, 1.939, 13.114], [6.144, 9.989, 15.704], [5.998, 8.194, 15.351], [5.632, 2.771, 19.176], [7.927, 6.714, 17.386], [6.98, 10.112, 17.4], [7.353, 2.646, 16.24], [9.891, 0.692, 15.514], [6.222, 6.166, 13.584], [5.541, 6.134, 15.862], [8.758, 0.427, 14.108], [9.247, 8.583, 16.692]]}, "run_times": ["melt and quench of 2 cells with the learned potential PET-MAD, 64 runs (166 atoms): 3,699 to 5,642 s each on 4 vCPUs (AMD EPYC).", "r²SCAN relaxation in VASP, 128 runs (166 atoms): 1,316 to 18,866 s each on 16 vCPUs (AMD EPYC, Intel Xeon).", "HSE06 single point in VASP, 4 runs (166 atoms): 1,279 to 2,992 s each on 16 vCPUs (AMD EPYC, Intel Xeon)."]}